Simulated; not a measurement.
{"formula": "CoNiAs", "space_group": "P4/nmm", "property": "relaxed structure and formation energy", "method": {"name": "r²SCAN", "program": "dft", "known_error": "On magnetic metals in our tests, it missed measured formation enthalpies by 0.08 eV per atom and volumes by 2% on average. Its competing phases and elements may have used any of our builds. Put on one zero, their energies agreed within 0.13 meV per atom in nine of ten, but about one magnetic run in fifty ended in another state."}, "notes": ["A learned potential took the relaxation's first steps, and DFT finished it. No distortion of lower symmetry was looked for, except any that an order of spins or orbitals brings, so the crystal may be unstable against one.", "The hull is built from a list of measured and predicted phases of these elements, in the same method. Most of those were relaxed by a learned potential and then loosely by DFT, which in a few left the potential's cell as it was.", "In our tests the cohesive energies of 22 transition metals missed by 0.4 eV per atom on average, and a compound carries its elements' errors in proportion.", "The states at the Fermi level are averaged over about 0.1 eV.", "r²SCAN puts the magnetic metals Cr, Fe and Co too low in energy beside many of their compounds, so one that has been made can seem unstable, most of all where that element is among its competing phases. In our tests, the formation energies of CoSb, Co₂P, Zr₂Co, HfCo₂, FeGe, FeSi and Cr₃Si lay about 0.1 to 0.2 eV per atom above measured ones, but those of Pt's alloys with Cr or Fe (CrPt₃, FePt, FePt₃ and Fe₃Pt) lay about as far below.", "r²SCAN can give a metal moments that are too large, or that the real one lacks, and can choose the wrong order."], "caution": "Some of these results are doubtful; see the notes after them.", "structure": {"origin_choice": 2, "cell": {"a": 3.526, "c": 5.923}, "sites": [["Co", "2c", 0.25, 0.25, 0.3544], ["Ni", "2a", 0.75, 0.25, 0], ["As", "2c", 0.25, 0.25, 0.7356]], "relaxed_in": "r²SCAN", "before_relaxation": {"source": "a calculated one from the Alexandria database", "space_group": "P4/nmm", "origin_choice": 2, "cell": {"a": 3.497, "c": 6.02}, "sites": [["Co", "2c", 0.25, 0.25, 0.3592], ["Ni", "2a", 0.75, 0.25, 0], ["As", "2c", 0.25, 0.25, 0.7328]]}}, "values": {"formation_energy_eV_per_atom": -0.114, "energy_above_hull_meV_per_atom": 102, "cohesive_energy_eV_per_atom": 4.2, "band_gap_eV": 0.0, "states_at_fermi_level_per_eV_per_atom": 0.27, "unenhanced_sommerfeld_coefficient_mJ_per_K2_per_mol_of_atoms": 0.64, "density_g_per_cm3": 8.68, "volume_Å3_per_atom": 12.27, "magnetic_order": "antiferromagnetic", "kind_of_order_is_decided_in_this_method": true, "net_moment_μB_per_formula_unit": 0.0, "dimensions_of_bonding": 3, "is_polar": false, "nearest_neighbours_Å": {"Co–As": 2.26, "Ni–As": 2.36}, "neighbours": {"Co": "5 As (1 at 2.26 and 4 at 2.55 Å) and 4 Ni at 2.74 Å", "Ni": "4 As at 2.36 Å, 4 Ni at 2.49 Å and 4 Co at 2.74 Å [NiAs₄ tetrahedron, angles 97 to 116°]", "As": "5 Co (1 at 2.26 and 4 at 2.55 Å) and 4 Ni at 2.36 Å"}, "shortest_distances_of_other_pairs_Å": {"Co–Co": 3.03}, "lowest_mixture_of_other_formulas": [{"formula": "Ni11As8", "space_group": "P4_12_12", "share_of_atoms": 0.576, "formation_energy_eV_per_atom": -0.309, "structure_is_from": "the Materials Project"}, {"formula": "Co", "share_of_atoms": 0.288}, {"formula": "CoAs2", "space_group": "P2_1/c", "share_of_atoms": 0.136, "formation_energy_eV_per_atom": -0.277, "structure_is_from": "the Materials Project"}], "energy_above_that_mixture_meV_per_atom": 102}, "notes_on_the_results": {"notes": ["Through its 5 As, Co shares edges with 8 Co and 4 Ni, and corners with 4 Co (Co–As–Co 156°) and 12 Ni. Through its 4 As, Ni shares edges with 4 Co and 4 Ni, and corners with 12 Co and 4 Ni (Ni–As–Ni 97°).", "The formation energy is relative to ferromagnetic fcc Co (lower in r²SCAN than its usual form), ferromagnetic fcc Ni and black As (not its usual form).", "Another structure of this formula, one from OQMD in space group P4/nmm too but with its atoms arranged differently, lies 30 meV per atom below the crystal. That structure has a formation energy of −0.144 eV per atom and 12.2 Å³ per atom, and is listed with 6 atoms in its primitive cell. On its own mesh of k-points, that structure's gap is zero in r²SCAN.", "Another structure of this formula, one from the Materials Project in space group Amm2, lies 11 meV per atom above the crystal.", "The relaxed crystal is itself among the listed phases, one built by analogy with a form of NiRhAs.", "In its magnetic order, a distortion strains the crystal by up to 0.3%, which is averaged out in the structure that is given.", "It has no gap, as the valence and conduction bands overlap, by at least 0.59 eV."]}, "run_times": {"relaxation_and_ground_state": ["The learned potential PET-OMat, first guess at the structure, which DFT may not use (6 atoms): 7 s on 4 vCPUs (AMD EPYC).", "r²SCAN single point, 21 runs: from 7 s (6 atoms, 400 k-points, light settings) to 68 s (12 atoms, 200 k-points, spin-polarised, light settings) on 4 vCPUs (Intel Xeon), summing to 7.7 min.", "r²SCAN single point, 4 runs (spin-polarised): from 15 s (12 atoms, 250 k-points, light settings) to 58 s (24 atoms, 128 k-points, light settings) on 16 vCPUs (Intel Xeon), summing to 2.1 min.", "r²SCAN relaxation, 2 runs (6 atoms, 6 steps): 15 s (486 k-points) and 15 s (512 k-points) on 4 vCPUs (Intel Xeon).", "r²SCAN relaxation, 2 runs: 6 s (6 atoms, 1,210 k-points, 4 steps) and 39 s (12 atoms, 256 k-points, spin-polarised, 6 steps) on 16 vCPUs.", "r²SCAN single point with band energies, 5 runs (12 atoms, 588 k-points, spin-polarised): from 14 s (bands at 22 k-points) to 52 s (bands at 423 k-points) on 16 vCPUs, summing to 3.0 min.", "Together these used 2.1 vCPU-hours."]}}